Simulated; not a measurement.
{"fragment": "AlH2(acac)", "formula": "AlC5H9O2", "abbreviations": {"acac": "acetylacetonate, C5H7O2"}, "face": "RhAl(110)", "about": "Part of a network of reactions for the thermal atomic layer deposition of RhAl on itself. The slab was cut from the crystal at rev-vdW-DF2's lattice (a = 2.990 Å), and is 6.4 Å thick, with its lowest 50% of atoms held and Al and Rh outermost. In rev-vdW-DF2 it had the lowest surface energy of 8 endings of 5 low-index faces that aren't polar, each in its smallest cell, at chemical potentials midway between those of the film's equilibria with its two neighbouring solids. In rev-vdW-DF2's tests of this slab with Cl, CO and an adatom, a finer k-mesh than the energies' moved an energy of adsorption by up to 0.04 eV (2.3%), a wider cell (where the site was the same) by 0.009 eV (0.5%), and more held layers by 0.06 eV (3.7%), where the percentages are of those energies' mean size.", "method": "Plane-wave PAW DFT. rev-vdW-DF2 made the structures and vibrations, from starts that learned potentials proposed, and r²SCAN+rVV10, optB88-vdW and RPBE are single points on those structures. optB88-vdW is close kin to rev-vdW-DF2, so their agreement shows little, and RPBE has no dispersion, so it binds large fragments too weakly. A star marks what is adsorbed. Each fragment is alone in its cell on a clean face, where a film that grows is crowded and rough. Energies are electronic, with no zero-point energy unless they say so. The slab is Al32Rh32, with its lowest 32 atoms held, in a cell of 1.01 nm² by 25 Å, with a dipole correction. Its k-mesh is 2×2 shifted for structures and 3×3 for energies, which are extrapolated from a Gaussian smearing of 0.2 eV. Each energy had a search for lower electronic states. rev-vdW-DF2's also tested for a magnet, and the other methods have spin only where it found one. Free molecules and solids were relaxed in rev-vdW-DF2 too, in cells and meshes of their own, and each method has one cutoff for them and the slab. Atoms count as bonded within 1.22 times the sum of their covalent radii plus 0.1 Å, and hollows of different stacking aren't told apart. Wavenumbers are with the slab held still, so by the reduced mass the stretch of a bond to one of its atoms is too low, by up to about half where that atom is much the lighter.", "search": "The learned potential PET-MAD relaxed 112 starts, which were made by docking it at random sites. It then tried 96 changes to the lowest. Another learned potential relaxed 144 more starts. DFT relaxed 5 of the proposed structures.", "known_errors": ["Against 9 binding energies of H, O and small molecules on Ru, Rh and Ir, derived from measurements, the mean absolute error was 0.33 eV (29% of the mean size) in rev-vdW-DF2, 0.49 (43%) in r²SCAN+rVV10, 0.33 (29%) in optB88-vdW and 0.29 (25%) in RPBE. In rev-vdW-DF2, all of them were too strong. RPBE's error is mostly that of NH₃ and two alkanes, which it binds too weakly or not at all. In rev-vdW-DF2, 7 differences between them of over 0.2 eV (0.61 on average) were 25% off, and 100% had the right sign. So rev-vdW-DF2 missed our pass mark (0.2 eV and 25%, with differences under 50% off and 85% right in sign). Trends between faces are barely tested. No measured case had a halogen, a precursor or a large ligand, or was on Mo or a compound.", "In all 26 whole reactions that were checked against tabulated enthalpies (of metal halides, carbonyls and RuO₄), all four methods put the way from the gaseous precursor to the film too far uphill, by a mean 1.6 to 1.9 eV a molecule (47% to 57% of the mean size). Their spread doesn't show this error, and how it's shared among the steps is unknown.", "A random 75 early fragments were searched again, about three times as hard and from another seed. In rev-vdW-DF2 that found a state over 0.1 eV lower (3% of a mean formation energy) in 6 of them, by at most 0.8 eV. The larger ones among them had had about 50 to 65 starts on PET-MAD, where later ones have 112."], "first_starts_that_became_something_else_on_PET-MAD": {"AlH(acac)* + H*": 55, "Al(acac)* + 2 H*": 3, "AlH(Hacac)*": 1}, "adsorption_energy_eV": {"reaction": "AlH2(acac)(g) → AlH2(acac)*", "rev-vdW-DF2": -3.2, "r²SCAN+rVV10": -3.7, "optB88-vdW": -3.07, "RPBE": -2.3, "range": "1.40 eV, 46% of their mean size (0.63 eV without RPBE)", "signs": "agree"}, "formation_energy_eV": {"reaction": "Al(solid) + 5 CH4(g) + 2 H2O(g) → AlH2(acac)* + 7.5 H2(g)", "rev-vdW-DF2": 1.03, "r²SCAN+rVV10": 1.22, "optB88-vdW": 0.82, "RPBE": 2.88, "range": "2.06 eV, 138% of their mean size (0.40 eV without RPBE)", "signs": "agree"}, "desorption": {"about": "Whole, by detailed balance with an ideal gas, assuming that every collision sticks with no barrier, on 15 sites a nm². It may react sooner. The adsorbate's atoms vibrate harmonically on a rigid slab, with imaginary modes and those under 50 cm⁻¹ raised to that, which understates the entropy of what is loosely bound.", "°C": [200, 300, 400], "rev-vdW-DF2_zero_point_change_on_adsorbing_eV": 0.01, "free_energy_of_adsorption_at_10_Pa_eV": {"rev-vdW-DF2": [-1.83, -1.55, -1.28], "r²SCAN+rVV10": [-2.33, -2.05, -1.78], "optB88-vdW": [-1.7, -1.42, -1.15], "RPBE": [-0.93, -0.65, -0.38]}, "log10_rate_constant_per_s": {"rev-vdW-DF2": [-15.6, -9.8, -5.8], "r²SCAN+rVV10": [-21.0, -14.3, -9.6], "optB88-vdW": [-14.2, -8.7, -4.8], "RPBE": [-6.1, -1.9, 0.9], "range": [14.9, 12.4, 10.5], "range_without_RPBE": [6.8, 5.6, 4.8]}}, "in_rev-vdW-DF2": {"bonded": "Al to 2 Al and 2 Rh; H to 1 Rh (×2)", "bonds_to_the_slab_Å": {"Al1–Rh(s)": [2.44, 2.47], "Al1–Al(s)": [2.97, 2.98], "H16–Rh(s)": [1.65], "H17–Rh(s)": [1.67]}, "own_bonds_Å": {"C2–C6": 1.49, "Al1–O7": 1.83, "C6–O7": 1.3, "C6–C8": 1.4, "C8–C10": 1.41, "C10–C11": 1.49, "Al1–O15": 1.83, "C10–O15": 1.3, "Al1–H16": 2.02, "Al1–H17": 1.92}, "bader_charge_e": 0.7, "bader_charges_e": {"Al1": 2.26, "C2": 0.02, "C6": 0.73, "O7": -1.3, "C8": -0.05, "C10": 0.73, "C11": 0.02, "O15": -1.3}, "work_function_eV": {"clean": 5.05, "with_it": 3.36}, "d_band_centre_of_the_bonded_atoms_when_clean_eV": -1.61, "largest_move_of_a_slab_atom_Å": 0.19, "wavenumbers_cm-1": "15 19 38 95 99 112 126 157 160 169 258 279 309 317 375 382 411 537 539 618 625 644 696 765 784 936 936 1003 1008 1015 1018 1171 1284 1341 1347 1365 1413 1414 1426 1431 1517 1521 1680 1757 2937 2940 3000 3000 3056 3057 3120", "structure_Å": "Al1 0.00 0.00 1.92; C2 2.85 -0.23 4.80; H3 2.84 -1.30 5.06; H4 3.08 0.37 5.69; H5 3.65 -0.10 4.05; C6 1.55 0.14 4.17; O7 1.19 -0.60 3.17; C8 0.80 1.24 4.62; H9 1.19 1.82 5.45; C10 -0.47 1.56 4.12; C11 -1.29 2.67 4.69; H12 -1.41 3.45 3.91; H13 -2.30 2.30 4.92; H14 -0.83 3.11 5.58; O15 -1.01 0.93 3.12; H16 1.14 1.62 1.55; H17 -1.09 -1.55 1.63; Al(s) -1.79 1.27 -0.08; Al(s) 1.81 -1.27 -0.08; Rh(s) -0.86 -1.24 0.00; Rh(s) 0.88 1.23 -0.03"}, "run_times": ["a search for a fragment's poses with the learned potential PET-MAD (81 atoms): 548 s on 16 vCPUs (AMD EPYC).", "relaxations with a learned potential, and not DFT (81 atoms): 25 s on one shared H100.", "rev-vdW-DF2 relaxation of a slab, 6 runs (64 to 81 atoms): 21 to 491 s each on 16 vCPUs (AMD EPYC, Intel Xeon).", "rev-vdW-DF2 single point on a slab, with a search for lower electronic states, 3 runs (64 to 81 atoms): 12 to 233 s each on 16 vCPUs (AMD EPYC).", "r²SCAN+rVV10 single point on a slab, with a search for lower electronic states, 2 runs (64 to 81 atoms): 72 to 108 s each on 16 vCPUs (AMD EPYC).", "optB88-vdW single point on a slab, with a search for lower electronic states, 2 runs (64 to 81 atoms): 21 to 27 s each on 16 vCPUs (AMD EPYC).", "RPBE single point on a slab, with a search for lower electronic states, 2 runs (64 to 81 atoms): 18 to 154 s each on 16 vCPUs (AMD EPYC, Intel Xeon).", "rev-vdW-DF2 force constants of an adsorbate by finite differences in the DFT code, 3 runs (81 atoms): 248 to 692 s each on 16 vCPUs (AMD EPYC, Intel Xeon)."]}